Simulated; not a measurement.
{"formula": "Y2Ir2Al3", "space_group": "C2/m", "property": "Bader charges", "method": {"name": "r²SCAN, with Bader's analysis of the density", "program": "our DFT code", "known_error": "In our tests on over 100 crystals, our DFT code's and VASP's mean charges of an element differed by 0.01 e in the median, and by about 0.3 e at most, in perchlorates, where our DFT code's match a calculation with all the electrons."}, "notes": ["Sites are numbered by element in the order of the structure's list, and are given only where an element's atoms differ by 0.05 e or more.", "A Bader charge is not an oxidation state: in a salt it's usually smaller, and in an alloy it also counts how the atoms share the space.", "Our own script averages the atoms' charges, and gives any maximum of the density on a bond between two like atoms of a non-metal or metalloid to those atoms.", "Electrons between the atoms, as in an electride, count as an atom's unless the density has a maximum there.", "The values leave out spin–orbit coupling."], "values": {"mean_charges_e": {"Y": 1.67, "Ir": -3.73, "Al": 1.37}, "charges_of_unlike_sites_e": {"Al1": 1.71, "Al2": 1.2}, "mean_basin_volumes_Å3": {"Y": 15.7, "Ir": 34.9, "Al": 10.9}}, "structure": {"cell": {"a": 10.269, "b": 4.105, "c": 7.029, "beta": 115.38}, "sites": [["Y", "4i", 0.3556, 0, 0.2273], ["Ir", "4i", 0.365, 0, 0.7969], ["Al", "2a", 0, 0, 0], ["Al", "4i", 0.1447, 0, 0.4393]], "relaxed_in": "r²SCAN", "starting_structure": "a calculated one from the Alexandria database"}, "ground_state": {"method": "r²SCAN", "program": "our DFT code", "energy_above_hull_meV_per_atom": 34, "magnetic_order": "none"}, "run_times": {"this_property": ["Our DFT code, r²SCAN single point with Bader charges (7 atoms, 735 k-points): 11 s on 16 vCPUs (AMD EPYC)."]}}